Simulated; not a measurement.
{"formula": "Y2CoCdC", "space_group": "P4/mmm", "property": "relaxed structure and formation energy", "method": {"name": "r²SCAN", "program": "dft", "known_error": "On magnetic metals in our tests, it missed measured formation enthalpies by 0.08 eV per atom and volumes by 2% on average. Its competing phases and elements may have used any of our builds. Put on one zero, their energies agreed within 0.13 meV per atom in nine of ten, but about one magnetic run in fifty ended in another state."}, "notes": ["A learned potential took the relaxation's first steps, and DFT finished it. No distortion of lower symmetry was looked for, except any that an order of spins or orbitals brings, so the crystal may be unstable against one.", "The hull is built from a list of measured and predicted phases of these elements, in the same method. Most of those were relaxed by a learned potential and then loosely by DFT, which in a few left the potential's cell as it was.", "In our tests the cohesive energies of 22 transition metals missed by 0.4 eV per atom on average, and a compound carries its elements' errors in proportion.", "The states at the Fermi level are averaged over about 0.1 eV.", "Our list of phases has no other structure of this formula, so none was compared.", "r²SCAN puts the magnetic metals Cr, Fe and Co too low in energy beside many of their compounds, so one that has been made can seem unstable, most of all where that element is among its competing phases. In our tests, the formation energies of CoSb, Co₂P, Zr₂Co, HfCo₂, FeGe, FeSi and Cr₃Si lay about 0.1 to 0.2 eV per atom above measured ones, but those of Pt's alloys with Cr or Fe (CrPt₃, FePt, FePt₃ and Fe₃Pt) lay about as far below.", "r²SCAN can give a metal moments that are too large, or that the real one lacks, and can choose the wrong order."], "values": {"formation_energy_eV_per_atom": -0.364, "energy_above_hull_meV_per_atom": 27, "cohesive_energy_eV_per_atom": 4.69, "band_gap_eV": 0.0, "states_at_fermi_level_per_eV_per_atom": 0.47, "unenhanced_sommerfeld_coefficient_mJ_per_K2_per_mol_of_atoms": 1.11, "density_g_per_cm3": 6.32, "volume_Å3_per_atom": 18.99, "magnetic_order": "antiferromagnetic", "kind_of_order_is_decided_in_this_method": true, "net_moment_μB_per_formula_unit": 0.0, "dimensions_of_bonding": 3, "is_polar": false, "nearest_neighbours_Å": {"Co–C": 1.84, "Y–C": 2.54, "Y–Cd": 3.14}, "neighbours": {"Y": "2 C at 2.54 Å (180° apart), 4 Co at 3.14 Å, 4 Cd at 3.14 Å and 6 Y (4 at 3.59 and 2 at 3.68 Å)", "Co": "2 C at 1.84 Å (180° apart), 8 Y at 3.14 Å and 4 Cd at 3.59 Å", "Cd": "8 Y at 3.14 Å, 4 Co at 3.59 Å and 2 Cd at 3.68 Å", "C": "2 Co at 1.84 Å (180° apart) and 4 Y at 2.54 Å [CCo₂Y₄ octahedron]"}, "shortest_distances_of_other_pairs_Å": {"Co–Co": 3.68}, "lowest_mixture_of_other_formulas": [{"formula": "Y3Cd3C", "space_group": "Fd-3m", "share_of_atoms": 0.405, "formation_energy_eV_per_atom": -0.464, "structure_is_from": "Alexandria"}, {"formula": "YCoC", "space_group": "P4_2/mmc", "share_of_atoms": 0.347, "formation_energy_eV_per_atom": -0.37, "structure_is_from": "the Materials Project"}, {"formula": "Y3CdC", "space_group": "Imma", "share_of_atoms": 0.132, "formation_energy_eV_per_atom": -0.442, "structure_is_from": "OQMD"}, {"formula": "Y3Co8", "space_group": "Im-3m", "share_of_atoms": 0.116, "formation_energy_eV_per_atom": -0.14, "structure_is_by_analogy": true}], "energy_above_that_mixture_meV_per_atom": 27}, "structure": {"cell": {"a": 5.078, "c": 3.683}, "sites": [["Y", "2e", 0, 0.5, 0.5], ["Co", "1a", 0, 0, 0], ["Cd", "1c", 0.5, 0.5, 0], ["C", "1b", 0, 0, 0.5]], "relaxed_in": "r²SCAN", "before_relaxation": {"source": "a calculated one from the Open Quantum Materials Database", "space_group": "P4/mmm", "cell": {"a": 5.074, "c": 3.676}, "sites": [["Y", "2e", 0, 0.5, 0.5], ["Co", "1a", 0, 0, 0], ["Cd", "1c", 0.5, 0.5, 0], ["C", "1b", 0, 0, 0.5]]}}, "notes_on_the_results": {"notes": ["The formation energy is relative to hcp Y (ferromagnetic in r²SCAN, unlike the real metal; the moments lower that metal by about 40 meV per Y atom), ferromagnetic fcc Co (lower in r²SCAN than its usual form), hcp Cd and graphite."]}, "run_times": {"relaxation_and_ground_state": ["The learned potential PET-OMat, first guess at the structure, which DFT may not use (5 atoms): 7 s on 4 vCPUs (Intel Xeon).", "r²SCAN single point, 13 runs: from 8 s (5 atoms, 320 k-points, light settings) to 36 s (5 atoms, 882 k-points, spin-polarised) on 4 vCPUs (Intel Xeon), summing to 4.4 min.", "r²SCAN single point, 4 runs (spin-polarised): from 9 s (20 atoms, 128 k-points, light settings) to 44 s (20 atoms, 256 k-points) on 16 vCPUs, summing to 93 s.", "r²SCAN relaxation, 2 runs (5 atoms, 384 k-points): 15 s (4 steps) and 27 s (spin-polarised, 5 steps) on 4 vCPUs (Intel Xeon).", "r²SCAN relaxation, 4 runs (spin-polarised): from 12 s (5 atoms, 882 k-points, 5 steps) to 23 s (10 atoms, 512 k-points, 4 steps) on 16 vCPUs, summing to 72 s.", "r²SCAN single point with band energies (10 atoms, 512 k-points, bands at 138 k-points, spin-polarised): 12 s on 16 vCPUs (AMD EPYC).", "Together these used 68 vCPU-minutes."]}}